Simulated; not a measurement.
{"film": "CoSi2", "face": "CoSi₂(110)", "precursor": "Co(acac)3", "co_reactants": ["SiH4"], "abbreviations": {"Hacac": "acetylacetone (enol), C5H8O2", "acac": "acetylacetonate, C5H7O2"}, "about": "A calculated cycle of thermal atomic layer deposition (ALD), in growth on one face of the film itself, so it says nothing of nucleation on another material. Its values are calculated, and use a measurement only where they say so. The precursor and the process may never have been tried, and volatility wasn't calculated. * marks an adsorbed species, (g) a gas and (s) a solid. Formulas show which atoms are joined, and no multiple bonds.", "caveat": "In rev-vdW-DF2's tests of this slab with Cl, CO and an adatom, a finer k-mesh than the energies' moved an energy of adsorption by up to 0.03 eV (1.8%), a wider cell (where the site was the same) by 0.02 eV (1.3%), and more held layers by 0.03 eV (1.8%), where the percentages are of those energies' mean size.", "series": ["Thermal ALD on CoSi₂(110) with SiH4, in which the metal's precursor changes", "Thermal ALD on CoSi₂(110) from Co(acac)3, in which the co-reactant changes", "Thermal ALD from Co(acac)3 and SiH4, in which the film or its face changes"], "conditions": "Co(acac)3 at 10 Pa for 2 s, then SiH4 at 100 Pa for 10 s, each followed by 5 s in vacuum.", "method": {"slab": "The slab was cut from the crystal at rev-vdW-DF2's lattice (a = 5.349 Å), and is 7.6 Å thick, with its lowest 60% of atoms held and Co and Si outermost. In rev-vdW-DF2 its surface energy is 16% above that of the lowest face that was tried, (111), at chemical potentials midway between those of the film's equilibria with its two neighbouring solids.", "dft": "Plane-wave PAW DFT in our DFT code. Each adsorbed fragment and each step was calculated alone on a slab about 11 to 14 Å wide. Learned potentials proposed poses and paths, and rev-vdW-DF2 gave the structures and the adsorbates' harmonic vibrations. r²SCAN+rVV10, optB88-vdW and RPBE are single points on those. optB88-vdW is close kin to rev-vdW-DF2, so their agreement shows little. RPBE has no dispersion, and can leave a molecule unbound on those structures, which acts as a false barrier to its landing, so its kinetics means little for bulky precursors.", "network": "The steps were listed by rule: the loss of each ligand, the scissions of small fragments, chosen transfers of H and of ligands, and the ways to volatile products. A step outside that list may be faster. A metal complex or silane that any of our cycles doses is taken only in the pose in which it lands, even where a step makes it on the face. Some have a form that is lower by 0.2 to about 2 eV, so such a step can be far too slow. A larger ligand breaks down only by the one or two routes that a rough search with the learned potential PET-MAD found easiest, and takes H in one order. That choice matters: for one Ru precursor, adding other cycles' carbon fragments cut the growth 7 to 600 times, and the precursor's own deposition thousands of times.", "rates": "Harmonic transition-state theory, on the adsorbates' own modes less a saddle's lowest, with those under 50 cm⁻¹ raised to that, and ideal gases with their full entropy. There's no tunnelling, and equivalent paths count once. Diffusion and a molecule's landing in its adsorbed state are assumed to have no barrier. An atom joins or leaves a solid, with no barrier, as a bare adatom. On a flat face a lone one usually lies well above the solid, so the last ligand may leave more easily at a real step or island. A metal atom can also do so with one of the face's O, as at a kink, and in a further run with one halogen. Either can give etching, which may or may not be real. Where DFT's layers of a compound film's own elements, or of Al or Zn, gather into islands, atoms also pass straight between those and the solids, which can speed etching as well as growth, though a step's values are a lone adatom's. Other atoms first have to leave theirs.", "simulation": "Our own mean-field rate equations, with 15 sites a nm² and nothing fitted to measurements, ran from the clean face for up to 100 cycles. Residues can go on building up for thousands, so even a growth that isn't marked as still changing may later fall, or stop. By-products never return, one with a metal, Si or B but no C or H leaves no faster than its vapour pressure in that functional allows (where it isn't also a reactant, and the calculated solids and 100 Pa of O2 can make it up; RPBE's is often many powers of ten above the others', and can give false etching), and the face keeps its structure. In a cycle, residues stay on top and block the face, and a solid that their chemical potentials favour is only noted. The precursor was also run by itself, on the steps that all its cycles on this face share, and once more with its metal's carbides, nitrides, oxides and phosphides free to grow and one atomic layer of the film within reach. Any carbon of its own can also become graphite, with no barrier, in a third such run, and in no other. In those three its own O, and its N except on a nitride, are crowded as its other fragments are. No other solid has a surface of its own, so the model can miss the growth of an oxide that ends a real window. The cycles ended sooner only where they repeated exactly, or were very slow to integrate. Any others are marked as still changing if their deposit varied by over 5% plus 0.005 atoms a nm² in the last 30, unless they swing. A swing's mean can depend on the time steps. The metal and each calculated compound of the film's two elements can grow, with no barrier to nucleation or to mixing, though a bare metal atom reaches a compound only through its pure solid, and one atomic layer of the earlier film can react in each cycle, or in the whole of a reactant's run by itself. Many windows rest on that depth. Si or B that nothing takes up stays adsorbed, so its dose limits itself by assumption. Bare foreign adatoms that are under 1e-20 a site name no solid, unless the face also holds islands of them, or bare carbon chains.", "crowding": "A fragment's binding weakens as in DFT's layers of it, or of one with the same two or more atoms other than H, and steeply beyond the densest, which a small cell can make too sharp for a large ligand. Any other, and NH3, is raised by the layer's spreading pressure times its van der Waals footprint, and if it's volatile by at most its binding. Any attraction in DFT's layers is left out, unless single atoms gather into islands. A gas with a calculated vapour pressure counts as volatile above 1e-4 Pa, a sharp switch that can itself start or stop the growth. Only this cycle's own layers lend their curves, so another cycle on this face may crowd the same fragment differently. A molecule that may lie on top of the layer takes almost no room, so one that evaporates slowly can pile up past a layer. A metal complex's saddle is raised as its reactants are, and any other by the mean of its two sides. There are no hydrogen bonds between unlike species, so NH3 and H2O are hindered too much. In 5678 of our rev-vdW-DF2 calculations of a fragment or a saddle in a layer of another, made after this rule was chosen, the mean rise was 0.52 eV, and 0.80 eV by this rule, whose mean error was 0.50 eV (77% of the rises' mean size). 40% of those layers were of O, CO, Cl or F, and 75% on pure metals. A full layer can jam, since a step's products need their whole size in it, which can give a false lack of growth. Growth can be very sensitive to those sizes: making one residue 7% smaller cut one cycle's a hundredfold, and giving fragments that differ only in H their own sizes, in place of one, moved some onsets by over 200 K, in several functionals alike. The model also assumes that H crowds only H, that bare metal atoms crowd only each other, that a co-reactant's own O, N, halogen, Si, B, Al or Zn species crowd only each other (but for O beside a halide or oxide precursor), and that all the rest crowd each other. In DFT's layers those groups do crowd each other. The assumption stands in for a real layer's defects and for reactions on top of it, so the groups' amounts can add up to more than a real face holds. One further run has a single group. Where a layer was calculated in two cells, and its lone fragment binds more strongly in the wider one than in the narrower, that gain is left out, as is any smaller repulsion."}, "checks_against_measurements": ["This model missed our pass mark against published processes (70% of each outcome right, and temperatures within 50 K, better than guessing their median and 75% in order). So did an earlier version, whose cases guided its changes. It ran at its own doses, on flat faces, and is fitted to no case, but wasn't built blind to any. Growth counted, self-limited or not, at any temperature that the paper tried, unless one foreign solid stayed favoured. The figures are rev-vdW-DF2's. Its new cases are too few for a pass. Of 6 processes that grew the metal, it grew it in 3, but all of those are just old cases with one more dose. In 6 that grew an oxide or a nitride, it grew no metal, but nothing else either. For 7 precursors, its temperatures of decomposition were a mean 219 K from the published ones (42% of the absolute temperature; +162 K with its sign), or 120 K (23%; +40 K) if their carbon can become graphite, against 85 K for guessing their median. Many of the published ones are only upper bounds, and one is disputed. On the old cases, which are no test of the changes, it grew the metal in 19 of the 24 that did (RPBE in 4, and rev-vdW-DF2 in 2 if every adsorbate crowds every other), and wrongly in 3 of the 11 that didn't. It was off by 78 K (16%; +58 K) in 18 lowest reported temperatures of growth, against 47 K for guessing, and by 267 K (50%; +255 K) in 8 of decomposition, or 126 K (24%; +37 K) with graphite, against 86 K. Temperatures outside 50 to 650 °C count as those ends, and without graphite 9 of the 15 precursors didn't decompose below 650 °C. Most of the processes that grew the metal burn the ligands of Ru, Rh or Ir, and none confirms the model's growth from a chloride, or of a silicide or an aluminide.", "The model also missed our pass mark on published processes for Co, Cu, Ni, Pt, W and four nitrides, with no silicide or aluminide among them. They were listed beforehand, but the model was then changed after runs on closely related cycles, and a few weren't calculated. In rev-vdW-DF2 it grew the metal in 13 of 15 that did (7 if every adsorbate crowds every other, and 4 in RPBE), though two of those were only a Cu precursor's own decomposition. The count stayed at 13 until more of nitrogen's steps were added, which made it 14, but that came after these results had been seen, so the gain is no test. It grew the metal in just 2 of 12 more that had been set aside as poorer tests. It grew a conducting nitride in 2 of 10 that did, and only from 450 °C. Of 28 that gave an oxide, another nitride or nothing, it wrongly grew the conductor in 11 (4 with that crowding), and nothing in 14. With O₂ or O₃ as the only co-reactant, all 12 processes of Co, Cu, Ni and W really gave oxides, but it gave the metal in 7. It was off by a mean 122 K (23% of the absolute temperature; +89 K with its sign) in 11 lowest reported temperatures of growth, most of all on the nitrides, against 79 K for guessing their median. In 11 temperatures of decomposition, many only bounds and none on Cu or Ni, it was off by 264 K (51%; +264 K), or 135 K (26%; +84 K) with graphite, against 66 K. Those figures count as 650 °C the 2 that didn't grow below that, and the 7 that didn't decompose (1 with graphite).", "Against the tabulated enthalpies of 26 whole reactions of 12 precursors (halides, carbonyls and RuO₄), for each molecule of precursor, the mean absolute error was 1.57 eV (47% of the mean size) in rev-vdW-DF2, 1.59 (47%) in r²SCAN+rVV10, 1.94 (57%) in optB88-vdW and 1.76 (52%) in RPBE. Every one was too far uphill in every method, so the methods' spread doesn't show this error. VASP repeated three of them in all but RPBE, and was a further 0.05 to 0.36 eV uphill (2% to 13% of the error). In rev-vdW-DF2, 93 differences between them of over 0.3 eV (5.1 on average) were 15% off, and 95% had the right sign. So rev-vdW-DF2 missed our pass mark (0.5 eV and 15%). For 3 that burn two precursors' ligands, the mean absolute error was 5.53 eV (8.9% of the mean size) in rev-vdW-DF2, 4.46 (7.1%) in r²SCAN+rVV10, 5.67 (9.1%) in optB88-vdW and 4.88 (7.8%) in RPBE. So rev-vdW-DF2 missed our pass mark (the same).", "Against 15 barriers of small molecules on Ru, Rh, Ir and NiAl, derived from measurements (three are those of functionals that match molecular beams, one of them RPBE), the mean absolute error was 0.41 eV (46% of the mean size) in rev-vdW-DF2, 0.50 (55%) in r²SCAN+rVV10, 0.35 (39%) in optB88-vdW and 0.16 (18%) in RPBE. On average rev-vdW-DF2 put the 7 from the gas 0.56 eV (77%) too low, the 5 splittings on the surface 0.29 eV (31%) too low and the 3 recombinations 0.28 eV (22%) too high. In rev-vdW-DF2, 29 differences between them of over 0.2 eV (0.87 on average) were 58% off, and 86% had the right sign. So rev-vdW-DF2 missed our pass mark (0.2 eV and 25%, with differences under 50% off and 85% right in sign). RPBE met it. Trends between faces are barely tested. No measured case had a halogen, a precursor or a large ligand, or was on Mo or a silicide.", "Against 9 binding energies of H, O and small molecules on Ru, Rh and Ir, derived from measurements, the mean absolute error was 0.33 eV (29% of the mean size) in rev-vdW-DF2, 0.49 (43%) in r²SCAN+rVV10, 0.33 (29%) in optB88-vdW and 0.29 (25%) in RPBE. In rev-vdW-DF2, all of them were too strong. RPBE's error is mostly that of NH₃ and two alkanes, which it binds too weakly or not at all. In rev-vdW-DF2, 7 differences between them of over 0.2 eV (0.61 on average) were 25% off, and 100% had the right sign. So rev-vdW-DF2 missed our pass mark (0.2 eV and 25%, with differences under 50% off and 85% right in sign). Trends between faces are barely tested. No measured case had a halogen, a precursor or a large ligand, or was on Mo or a compound."], "this_network": {"fragments": 82, "steps": {"with a saddle": 108, "with an estimated top": 3, "dropped, since a fragment of theirs falls apart by itself": 1}, "layers": 15}, "how_steps_are_given": "Each functional's list is the reaction energy and the barrier (electronic, in eV), and log10 of the rate constant per second at 200, 300 and 400 °C. All are for the bare face, and count from reactants that lie apart, so crowding changes them. A rate is the constant times each reactant's coverage, and a landing's is for one site at its dose's pressure. The bonds and the prefactor are rev-vdW-DF2's, and the prefactor goes with the electronic barrier at 300 °C. The lists of fastest steps rank only scissions, chosen transfers and desorption, and not additions or most other reverse steps, which may be faster.", "cycle": {"simulation": "rev-vdW-DF2's at 400 °C", "outcome": "no growth of CoSi2, with solid SiC favoured", "route": "A closed route for one unit of film, which doesn't run at any useful rate. It's pieced together from the commonest steps in any of that simulation's cycles, with a preference for taking up a co-reactant and for ordinary by-products.", "net": {"reaction": "Co(acac)3(g) + 2 SiH4(g) → CoSi2(s) + 3 CH3CCH(g) + 6 CO(g) + 17/2 H2(g)", "electronic energy, and free energy at 200, 300 and 400 °C with each gas at 1 bar, in eV": {"rev-vdW-DF2": [13.25, 1.38, -0.72, -2.82], "r²SCAN+rVV10": [15.04, 3.17, 1.07, -1.04], "optB88-vdW": [13.32, 1.45, -0.65, -2.76], "RPBE": [10.81, -1.05, -3.15, -5.26]}, "agreement": "The functionals disagree on the sign at 300 °C, where they differ by up to 4.22 eV, or 302% of its mean size.", "by_other_methods": {"about": "Enthalpy at 298 K, partly from measurement. The gases and the solid's free atoms are in each method, in Gaussians, with rev-vdW-DF2's vibrations. The atoms condense by their elements' measured enthalpies of sublimation (CRC Handbook, 2000), and a compound forms from its elements in rev-vdW-DF2. It has no spin–orbit coupling, whose lowering of a heavy atom would put deposition further downhill. No rate or simulation uses it. Against the tabulated enthalpies of 12 reductions of gaseous halides and oxides by H₂, the mean absolute error was 0.46 eV (20% of the mean size) in ωB97M-V, 0.55 (23%) in ωB97M(2) and 0.35 (15%) in CCSD(T). So ωB97M-V missed our pass mark (0.5 eV and 15%). On the 26 reactions by which the slabs' methods were checked, the mean absolute error was 0.72 eV (21% of the mean size) in ωB97M-V, 0.85 (25%) in ωB97M(2) and 0.32 (9.4%) in CCSD(T). On the 3 that burn ligands, the mean absolute error was 1.68 eV (2.7% of the mean size) in ωB97M-V, 1.68 (2.7%) in ωB97M(2) and 0.32 (2.1%) in CCSD(T) (on the 1 that gave a value). No scored case had Rh or Ir. The double hybrid ωB97M(2) can break down on Ni and Co complexes: it gives 4.0 eV for Ni(CO)4 → Ni + 4 CO, over twice CCSD(T)'s 1.9. No scored case had Co.", "enthalpy_at_25_°C_eV": {"ωB97M-V": 9.43, "ωB97M(2)": 9.99}}}, "doses": [{"dose": "Co(acac)3", "sum": "Co(acac)3(g) + 2 Si* → CoSi2(s) + 3 CH3CCH(g) + 3/2 CH2CCC* + 3 H2(g) + 6 O*", "steps": [{"step": "Co(acac)3(g) → Co(acac)3*", "rev-vdW-DF2": [-1.95, 0.0, 3.6, 3.6, 3.6], "r²SCAN+rVV10": [-2.53, 0.0, 3.6, 3.6, 3.6], "optB88-vdW": [-2.01, 0.0, 3.6, 3.6, 3.6], "RPBE": [1.55, 1.55, -22.6, -19.7, -17.7]}, {"step": "Co(acac)3* → Co(acac)2* + acac*", "note": "Its top is the highest of several saddles.", "rev-vdW-DF2": [-2.16, 0.74, 6.7, 8.0, 9.0], "r²SCAN+rVV10": [-2.03, 0.64, 7.8, 8.9, 9.7], "optB88-vdW": [-2.11, 0.67, 7.5, 8.7, 9.6], "RPBE": [-1.95, 0.45, 9.8, 10.6, 11.2], "bonds_at_the_saddle": "Co–O 3.01 Å", "log10_prefactor": 14.6}, {"step": "Co(acac)2* → Co(acac)* + acac*", "rev-vdW-DF2": [-1.63, 0.94, 3.5, 5.3, 6.5], "r²SCAN+rVV10": [-1.48, 0.51, 8.1, 9.1, 9.7], "optB88-vdW": [-1.41, 0.9, 4.0, 5.6, 6.8], "RPBE": [-1.59, 0.23, 11.1, 11.5, 11.8], "bonds_at_the_saddle": "Co–O 2.28 Å", "log10_prefactor": 13.6}, {"step": "Co(acac)* → Co* + acac*", "rev-vdW-DF2": [-0.72, 0.66, 5.2, 6.5, 7.3], "r²SCAN+rVV10": [-0.77, 0.72, 4.6, 5.9, 6.9], "optB88-vdW": [-0.75, 0.59, 6.0, 7.1, 7.9], "RPBE": [-0.8, 0.62, 5.7, 6.8, 7.7], "bonds_at_the_saddle": "Co–C 2.84 Å", "log10_prefactor": 12.3}, {"step": "acac* → CH3C(CH)O* + CH3CO*", "times": "3", "rev-vdW-DF2": [-0.03, 0.61, 7.5, 8.6, 9.4], "r²SCAN+rVV10": [-0.15, 0.64, 7.2, 8.3, 9.1], "optB88-vdW": [-0.02, 0.61, 7.6, 8.6, 9.4], "RPBE": [-0.21, 0.52, 8.5, 9.4, 10.1], "bonds_at_the_saddle": "C–C 2.16 Å", "log10_prefactor": 14.0}, {"step": "CH3C(CH)O* → CH3CCH* + O*", "times": "3", "rev-vdW-DF2": [-1.07, 0.48, 8.0, 8.8, 9.4], "r²SCAN+rVV10": [-1.17, 0.48, 8.0, 8.8, 9.4], "optB88-vdW": [-1.11, 0.51, 7.7, 8.6, 9.2], "RPBE": [-1.02, 0.59, 6.8, 7.9, 8.6], "bonds_at_the_saddle": "C–O 1.74 Å", "log10_prefactor": 13.1}, {"step": "CH3CCH* → CH3CCH(g)", "times": "3", "rev-vdW-DF2": [2.52, 2.52, -8.2, -3.6, -0.5], "r²SCAN+rVV10": [2.87, 2.87, -11.9, -6.7, -3.1], "optB88-vdW": [2.44, 2.44, -7.3, -2.9, 0.1], "RPBE": [1.69, 1.69, 0.7, 3.6, 5.7], "log10_prefactor": 18.5}, {"step": "CH3CO* → CH3C* + O*", "times": "3", "rev-vdW-DF2": [-1.15, 0.56, 7.1, 8.0, 8.7], "r²SCAN+rVV10": [-1.34, 0.64, 6.2, 7.3, 8.1], "optB88-vdW": [-1.16, 0.57, 7.0, 7.9, 8.6], "RPBE": [-1.11, 0.69, 5.6, 6.8, 7.7], "bonds_at_the_saddle": "C–O 1.73 Å", "log10_prefactor": 12.9}, {"step": "CH3C* → CH2C* + H*", "times": "3", "rev-vdW-DF2": [0.58, 0.98, 2.9, 4.5, 5.6], "r²SCAN+rVV10": [0.66, 0.99, 2.7, 4.4, 5.5], "optB88-vdW": [0.48, 1.04, 2.2, 3.9, 5.2], "RPBE": [0.72, 1.1, 1.6, 3.4, 4.7], "bonds_at_the_saddle": "C–H 1.73 Å", "log10_prefactor": 13.1}, {"step": "CH2C* → CHC* + H*", "times": "3/2", "rev-vdW-DF2": [0.41, 1.16, 2.1, 4.0, 5.4], "r²SCAN+rVV10": [0.14, 0.96, 4.3, 5.8, 6.9], "optB88-vdW": [0.56, 1.36, 0.0, 2.3, 3.9], "RPBE": [0.53, 1.21, 1.6, 3.6, 5.1], "bonds_at_the_saddle": "C–H 1.55 Å", "log10_prefactor": 14.3}, {"step": "CHC* → C2* + H*", "times": "3/2", "rev-vdW-DF2": [0.43, 1.29, 0.8, 3.1, 4.6], "r²SCAN+rVV10": [0.31, 1.4, -0.4, 2.0, 3.7], "optB88-vdW": [0.41, 1.31, 0.6, 2.9, 4.5], "RPBE": [0.49, 1.3, 0.7, 2.9, 4.5], "bonds_at_the_saddle": "C–H 1.61 Å", "log10_prefactor": 14.4}, {"step": "CH2C* + C2* → CH2CCC*", "times": "3/2", "rev-vdW-DF2": [-0.79, 0.88, 4.3, 5.9, 7.1], "r²SCAN+rVV10": [-0.79, 0.91, 4.0, 5.7, 6.8], "optB88-vdW": [-0.6, 1.0, 3.1, 4.9, 6.2], "RPBE": [-0.72, 0.92, 3.9, 5.6, 6.7], "bonds_at_the_saddle": "C–C 2.31 Å", "log10_prefactor": 13.7}, {"step": "2 H* → H2*", "times": "3", "rev-vdW-DF2": [0.13, 0.34, 10.7, 11.4, 11.8], "r²SCAN+rVV10": [0.29, 0.49, 9.2, 10.1, 10.7], "optB88-vdW": [0.09, 0.34, 10.7, 11.4, 11.8], "RPBE": [0.07, 0.31, 11.1, 11.7, 12.1], "bonds_at_the_saddle": "H–H 1.38 Å", "log10_prefactor": 14.4}, {"step": "H2* → H2(g)", "times": "3", "rev-vdW-DF2": [0.39, 0.39, 11.3, 11.8, 12.2], "r²SCAN+rVV10": [0.52, 0.52, 9.9, 10.7, 11.2], "optB88-vdW": [0.36, 0.36, 11.6, 12.1, 12.4], "RPBE": [0.22, 0.22, 13.0, 13.1, 13.1], "log10_prefactor": 15.3}, {"step": "Co* → Co(s)", "reaction_energy_eV": {"rev-vdW-DF2": 1.18, "r²SCAN+rVV10": 1.08, "optB88-vdW": 1.07, "RPBE": 1.26}}, {"step": "1/2 Co(s) + Si* → 1/2 CoSi2(s)", "times": "2", "reaction_energy_eV": {"rev-vdW-DF2": -0.68, "r²SCAN+rVV10": -0.55, "optB88-vdW": -0.61, "RPBE": -0.56}}]}, {"dose": "SiH4", "sum": "3/2 CH2CCC* + 2 SiH4(g) + 6 O* → 6 CO(g) + 11/2 H2(g) + 2 Si*", "steps": [{"step": "CH2CCC* → CH2C* + C2*", "times": "3/2", "rev-vdW-DF2": [0.79, 1.68, -3.9, -0.9, 1.3], "r²SCAN+rVV10": [0.79, 1.7, -4.2, -1.1, 1.1], "optB88-vdW": [0.6, 1.6, -3.0, -0.2, 1.9], "RPBE": [0.72, 1.64, -3.5, -0.6, 1.5], "bonds_at_the_saddle": "C–C 2.31 Å", "log10_prefactor": 13.9}, {"step": "SiH4(g) → SiH3* + H*", "times": "2", "note": "No minimum was found for SiH4*, whose pieces stand for it.", "rev-vdW-DF2": [-1.28, 0.0, 5.2, 5.1, 5.1], "r²SCAN+rVV10": [-1.64, 0.0, 5.2, 5.1, 5.1], "optB88-vdW": [-1.17, 0.0, 5.2, 5.1, 5.1], "RPBE": [-0.72, 0.0, 5.2, 5.1, 5.1]}, {"step": "CH2C* → CHC* + H*", "times": "3/2", "values": "as above"}, {"step": "CHC* → C2* + H*", "times": "3/2", "values": "as above"}, {"step": "C2* → 2 C*", "times": "3", "rev-vdW-DF2": [0.64, 1.59, -3.5, -0.6, 1.4], "r²SCAN+rVV10": [0.49, 1.84, -6.2, -2.8, -0.5], "optB88-vdW": [0.66, 1.55, -3.1, -0.3, 1.7], "RPBE": [0.55, 1.69, -4.5, -1.5, 0.7], "bonds_at_the_saddle": "C–C 2.17 Å", "log10_prefactor": 13.3}, {"step": "SiH3* → SiH2* + H*", "times": "2", "rev-vdW-DF2": [0.03, 0.17, 11.9, 12.2, 12.4], "r²SCAN+rVV10": [-0.13, 0.16, 12.1, 12.3, 12.5], "optB88-vdW": [0.15, 0.2, 11.6, 11.9, 12.2], "RPBE": [0.06, 0.19, 11.7, 12.0, 12.3], "bonds_at_the_saddle": "Si–H 2.33 Å", "log10_prefactor": 13.7}, {"step": "SiH2* → SiH* + H*", "times": "2", "rev-vdW-DF2": [-0.36, 0.02, 12.9, 12.9, 12.9], "r²SCAN+rVV10": [-0.53, 0.0, 13.0, 13.1, 13.1], "optB88-vdW": [-0.28, 0.09, 12.2, 12.3, 12.4], "RPBE": [-0.4, 0.0, 13.0, 13.1, 13.1], "bonds_at_the_saddle": "Si–H 2.02 Å", "log10_prefactor": 13.1}, {"step": "SiH* → Si* + H*", "times": "2", "rev-vdW-DF2": [0.36, 0.63, 7.0, 8.1, 8.9], "r²SCAN+rVV10": [0.41, 0.77, 5.5, 6.9, 7.9], "optB88-vdW": [0.27, 0.56, 7.8, 8.8, 9.5], "RPBE": [0.41, 0.68, 6.4, 7.7, 8.5], "bonds_at_the_saddle": "Si–H 2.20 Å", "log10_prefactor": 13.7}, {"step": "C* + O* → CO*", "times": "6", "rev-vdW-DF2": [0.12, 2.18, -9.8, -5.7, -2.9], "r²SCAN+rVV10": [0.36, 2.5, -13.1, -8.5, -5.3], "optB88-vdW": [0.15, 2.21, -10.1, -6.0, -3.1], "RPBE": [-0.16, 2.23, -10.2, -6.1, -3.2], "bonds_at_the_saddle": "C–O 1.78 Å", "log10_prefactor": 13.5}, {"step": "CO* → CO(g)", "times": "6", "rev-vdW-DF2": [1.72, 1.72, -1.8, 1.2, 3.3], "r²SCAN+rVV10": [1.85, 1.85, -3.2, 0.1, 2.4], "optB88-vdW": [1.71, 1.71, -1.7, 1.3, 3.4], "RPBE": [1.39, 1.39, 1.7, 4.1, 5.8], "log10_prefactor": 16.3}, {"step": "2 H* → H2*", "times": "11/2", "values": "as above"}, {"step": "H2* → H2(g)", "times": "11/2", "values": "as above"}]}]}, "competing_reactions": {"fastest_steps_of_each_reactant_and_ligand": {"Co(acac)3*": [{"step": "Co(acac)3* → Co(acac)2* + acac*", "values": "as above"}, {"step": "Co(acac)3* → Co(CH3C(O)CC(CH3)O)(acac)2* + H*", "rev-vdW-DF2": [-1.05, 0.71, 6.9, 8.0, 8.8], "r²SCAN+rVV10": [-1.36, 0.66, 7.4, 8.4, 9.2], "optB88-vdW": [-1.01, 0.81, 5.8, 7.1, 8.0], "RPBE": [-0.85, 0.96, 4.2, 5.8, 6.9], "bonds_at_the_saddle": "C–H 1.66 Å", "log10_prefactor": 14.3}, {"step": "Co(acac)3* → Co(acac)3(g)", "rev-vdW-DF2": [1.95, 1.95, 2.0, 5.7, 8.2], "r²SCAN+rVV10": [2.53, 2.53, -4.2, 0.5, 3.8], "optB88-vdW": [2.01, 2.01, 1.4, 5.2, 7.8], "RPBE": [-1.55, 0.0, 13.0, 13.1, 13.1], "log10_prefactor": 22.8}], "acac*": [{"step": "acac* → CH3C(O)CC(CH3)O* + H*", "rev-vdW-DF2": [0.21, 0.66, 8.1, 9.1, 9.8], "r²SCAN+rVV10": [0.15, 0.7, 7.6, 8.6, 9.4], "optB88-vdW": [0.2, 0.67, 7.9, 8.9, 9.7], "RPBE": [0.23, 0.73, 7.3, 8.4, 9.2], "bonds_at_the_saddle": "C–H 1.88 Å", "log10_prefactor": 14.8}, {"step": "acac* → CH3C(CH)O* + CH3CO*", "values": "as above"}, {"step": "acac* → CH3CCHC(CH3)O* + O*", "rev-vdW-DF2": [-1.22, 0.56, 7.6, 8.5, 9.2], "r²SCAN+rVV10": [-1.37, 0.56, 7.5, 8.5, 9.2], "optB88-vdW": [-1.24, 0.59, 7.2, 8.2, 8.9], "RPBE": [-1.21, 0.67, 6.4, 7.5, 8.4], "bonds_at_the_saddle": "C–O 1.78 Å", "log10_prefactor": 13.4}]}, "the_precursor_alone": {"about": "One dose and purge of the precursor on the clean face at 400 °C, in rev-vdW-DF2's simulation.", "gases_given_off_less_taken_up_per_nm2": {"H2(g)": 4.2, "Co(acac)3(g)": -0.63, "CH3CCH(g)": 0.18, "C2H2(g)": 0.028}, "left_on_each_nm2": {"Si*": 7.4, "Co*": 3.8, "O*": 3.8, "CH2CCC*": 0.91, "CH2CCCCH*": 0.75, "C2*": 0.74}, "one_of_its_routes": "Co(acac)3(g) → Co* + 3 CH2CCCCH* + 6 H2(g) + 6 O*", "steps": [{"step": "Co(acac)3(g) → Co(acac)3*", "values": "as above"}, {"step": "Co(acac)3* → Co(acac)2* + acac*", "values": "as above"}, {"step": "Co(acac)2* → Co(acac)* + acac*", "values": "as above"}, {"step": "Co(acac)* → Co(CH3C(O)CC(CH3)O)* + H*", "note": "Its top is the highest of several saddles.", "rev-vdW-DF2": [-0.03, 0.65, 6.7, 7.8, 8.6], "r²SCAN+rVV10": [-0.09, 0.73, 5.8, 7.1, 8.0], "optB88-vdW": [0.02, 0.7, 6.1, 7.4, 8.2], "RPBE": [-0.14, 0.53, 8.0, 8.9, 9.6], "bonds_at_the_saddle": "C–H 1.11 Å", "log10_prefactor": 13.5}, {"step": "Co(CH3C(O)CC(CH3)O)* → Co* + CH3C(O)CC(CH3)O*", "rev-vdW-DF2": [-0.48, 0.37, 8.7, 9.4, 9.9], "r²SCAN+rVV10": [-0.53, 0.36, 8.7, 9.4, 9.9], "optB88-vdW": [-0.57, 0.3, 9.3, 9.9, 10.3], "RPBE": [-0.43, 0.15, 10.9, 11.2, 11.5], "bonds_at_the_saddle": "Co–C 2.70 Å", "log10_prefactor": 12.6}, {"step": "acac* → CH3C(O)CC(CH3)O* + H*", "times": "2", "values": "as above"}, {"step": "CH3C(O)CC(CH3)O* → CH3CCC(CH3)O* + O*", "times": "3", "rev-vdW-DF2": [-0.99, 0.58, 7.4, 8.4, 9.2], "r²SCAN+rVV10": [-1.04, 0.54, 7.8, 8.8, 9.5], "optB88-vdW": [-1.01, 0.68, 6.2, 7.5, 8.4], "RPBE": [-1.11, 0.47, 8.6, 9.4, 10.0], "bonds_at_the_saddle": "C–O 1.72 Å", "log10_prefactor": 13.5}, {"step": "CH3CCC(CH3)O* → CH3CCCCH3* + O*", "times": "3", "rev-vdW-DF2": [-0.79, 0.74, 4.8, 6.1, 7.0], "r²SCAN+rVV10": [-0.84, 0.65, 5.8, 6.9, 7.6], "optB88-vdW": [-0.82, 0.85, 3.7, 5.2, 6.2], "RPBE": [-0.79, 1.11, 0.9, 2.8, 4.2], "bonds_at_the_saddle": "C–O 1.54 Å", "log10_prefactor": 12.6}, {"step": "CH3CCCCH3* → CH3CCCCH2* + H*", "times": "3", "rev-vdW-DF2": [0.08, 0.54, 7.4, 8.2, 8.7], "r²SCAN+rVV10": [-0.12, 0.38, 9.2, 9.6, 10.0], "optB88-vdW": [0.07, 0.65, 6.2, 7.2, 7.9], "RPBE": [0.29, 0.95, 3.1, 4.6, 5.7], "bonds_at_the_saddle": "C–H 1.56 Å", "log10_prefactor": 12.9}, {"step": "CH3CCCCH2* → CH2CCCCH2* + H*", "times": "3", "rev-vdW-DF2": [0.37, 0.73, 6.2, 7.3, 8.0], "r²SCAN+rVV10": [0.3, 0.74, 6.0, 7.2, 8.0], "optB88-vdW": [0.51, 0.88, 4.5, 5.9, 6.9], "RPBE": [0.69, 1.02, 3.0, 4.7, 5.9], "bonds_at_the_saddle": "C–H 1.72 Å", "log10_prefactor": 13.6}, {"step": "CH2CCCCH2* → CH2CCCCH* + H*", "times": "3", "rev-vdW-DF2": [0.18, 0.6, 7.4, 8.4, 9.0], "r²SCAN+rVV10": [0.01, 0.55, 8.0, 8.8, 9.4], "optB88-vdW": [0.26, 0.67, 6.7, 7.8, 8.6], "RPBE": [0.29, 0.75, 5.9, 7.1, 8.0], "bonds_at_the_saddle": "C–H 1.73 Å", "log10_prefactor": 13.7}, {"step": "2 H* → H2*", "times": "6", "values": "as above"}, {"step": "H2* → H2(g)", "times": "6", "values": "as above"}]}, "by_thermodynamics": {"about": "Each reactant's most favourable overall reaction by itself or with the film, whatever its rate, among the calculated solids and this network's gases, by rev-vdW-DF2's free energy at 300 °C.", "Co(acac)3": {"reaction": "19 CoSi2(s) + Co(acac)3(g) → 20 CoSi(s) + 3 SiO2(s) + 15 SiC(s) + 21/2 H2(g)", "electronic energy, and free energy at 200, 300 and 400 °C with each gas at 1 bar, in eV": {"rev-vdW-DF2": [-18.34, -24.27, -25.04, -25.79], "r²SCAN+rVV10": [-18.77, -24.7, -25.47, -26.23], "optB88-vdW": [-19.28, -25.2, -25.98, -26.73], "RPBE": [-12.82, -18.75, -19.52, -20.28]}, "agreement": "The functionals agree on the sign at 300 °C, where they differ by up to 6.46 eV, or 27% of its mean size."}, "SiH4": {"reaction": "SiH4(g) → Si(s) + 2 H2(g)", "electronic energy, and free energy at 200, 300 and 400 °C with each gas at 1 bar, in eV": {"rev-vdW-DF2": [-0.24, -0.74, -0.84, -0.94], "r²SCAN+rVV10": [-0.18, -0.69, -0.78, -0.88], "optB88-vdW": [-0.2, -0.7, -0.8, -0.9], "RPBE": [0.0, -0.51, -0.6, -0.7]}, "agreement": "The functionals agree on the sign at 300 °C, where they differ by up to 0.24 eV, or 32% of its mean size."}}, "decomposition_in_the_gas": {"method": "Single points in Gaussian bases in our DFT code, on PBE0-D3(BJ) structures, for the single steps that a search with the learned potential OrbMol-v2 found likeliest. Saddles have transition-state theory's rates, and bonds that break without one a ceiling, from rejoining at every collision. The rates are for 10 Pa of the vapour in 100 Pa of N2, and are forward ones alone, so less is lost where the products rejoin. Surfaces, chains and routes of several steps aren't counted, and can be far faster. Against 5 measured rates of silanes' and aluminium alkyls' eliminations at high pressure, the rates were off by a mean factor of 18.1 in ωB97M-V, 19.8 in PBE0-D3(BJ) and 86.0 in r²SCAN-D4. As free-energy barriers, in ωB97M-V, 8 differences between them of over 0.2 eV (0.68 on average) were 29% off, and 100% had the right sign. So ωB97M-V missed our pass mark (tenfold, with differences under 50% off and 85% right in sign). No transition metal's rate was checked, nor the slowing at low pressure. These rates aren't in the simulation.", "Co(acac)3": {"fastest_at_400_°C": "Co(acac)3 → Co(acac)2 + acac", "doubts": ["Some of these results are doubtful; see the notes after them."], "log10 of a ceiling on the calculated channels' forward rate per second at 200, 300 and 400 °C": {"ωB97M-V": [3.7, 6.5, 6.8], "PBE0-D3(BJ)": [6.1, 6.8, 6.8], "r²SCAN-D4": [-4.1, 0.7, 4.1], "ωB97M(2)": [-4.9, 0.1, 3.5]}, "notes_on_the_results": {"doubts": ["The fastest channel, Co(acac)3 → Co(acac)2 + acac, needs a change of spin, so its real rate may be lower by many powers of ten."]}}, "SiH4": {"fastest_at_400_°C": "SiH4 → SiH2 + H2", "doubts": ["This molecule is one of the check's. At 837 °C and high pressure, ωB97M-V's rate for single molecules is 7.4 times too slow."], "log10 of the calculated channels' forward rate per second at 200, 300 and 400 °C": {"ωB97M-V": [-13.9, -9.4, -6.3], "PBE0-D3(BJ)": [-14.8, -10.2, -6.9], "r²SCAN-D4": [-15.2, -10.5, -7.2], "ωB97M(2)": [-14.9, -10.2, -7.0], "CCSD(T)": [-14.4, -9.8, -6.7]}}}}, "simulated_growth": {"about": "Simulated every 25 °C. Growth is the metal's atoms a nm² in the last cycle, and counts from 0.15. It's unlimited, as in chemical vapour deposition, if it's over 30 or if a dose of the precursor by itself still deposits over a quarter as much after 200 to 1,900 s of it, on the shared steps, which lack any traps or routes that this cycle's add. That deposit may then still be changing, by tenfold or more. What one reactant deposits otherwise is named at about that share, and etching is a net loss of the metal. Such rates assume an endless supply of gas. Self-limited growth needn't be saturated, since the cycle may clear the residues that stop a reactant by itself. A window is where growth is self-limited, the metal's share of the deposit is within 9 at.% of the film's, the precursor doesn't go on depositing with its residues, and no foreign solid is named. One is named only if it's favoured at the end of every dose (in unlimited growth, of the precursor's), among the elements and the incomplete set of compounds, nearly all binary, that were calculated. The face also has to hold over one atom a nm² of each of its foreign elements, even if only in whole ligands, so a solid may be favoured within a window too. Of several, the one that gains most for each of its atoms is named, though another may be more stable. All four functionals put every checked deposition from a halide, a carbonyl or RuO4 too far uphill, by about half of its enthalpy's mean size, so a lack of growth, or etching, may be false even where they agree.", "doubt": "The precursor's carbon has no sink in the model's main runs, so any that stays shuts the face, and limits the growth by assumption. A lack of deposition by the precursor alone, or a window's upper end, is therefore no sign that it's stable. In the other limit, if its carbon can also become graphite with no barrier, which may be too easy, the precursor alone still stops up to 650 °C in rev-vdW-DF2. Other residues, or fragments that don't reach bare C, can still shut the face, so that is no sign of stability either.", "rev-vdW-DF2": {"outcomes": {"50 to 100 °C": "no growth of CoSi2, with solid C favoured", "125 to 650 °C": "no growth of CoSi2, with solid SiC favoured"}, "°C": [100, 150, 200, 250, 300, 350, 400], "Co in a cycle": [0, 0, 0, 0, 0, 0, 0], "Si in a cycle": [0.0091, 0, 0, 0, 0, 0, 0], "Co from the precursor alone, with no sink for its carbon": [0, 0, 0, 0, 0, 0, 0], "Co from the precursor alone, if its residues can form solids, and its carbon graphite, with no barrier": [0, 0, 0, 0, 0, 0.021, 0], "still_changing_in_the_last_cycle": "100 °C", "C left in broken ligands by its first dose": [13, 13, 12, 9.8, 9.7, 9.4, 8.9], "at_400_°C_where_the_cycles_give_no_growth": {"left_on_each_nm2": {"Si*": 15, "O*": 3.8, "C2*": 1.7, "CH2CCC*": 1.4}, "most_limiting_step": "Co(acac)3* → Co(acac)2* + acac*, in the dose and purge of Co(acac)3. Its barrier on the bare face is 0.74 eV. Made ten times faster both ways, it raises the growth a few cycles later from 2.6e-08 to 1.7e-07, the most of 41 tried that pile up no residue. Over the last 20 of 200 more cycles the mean growth is 1e-07 with that haste, and 1.5e-08 without."}}, "r²SCAN+rVV10": {"outcomes": {"50 °C": "no growth of CoSi2, with solid SiO2 favoured", "75 to 650 °C": "no growth of CoSi2, with solid SiC favoured"}, "°C": [100, 150, 200, 250, 300, 350, 400], "Co in a cycle": [0, 0, 0, 0, 0, 0, 0], "Si in a cycle": [0, 0, 0, 0, 0, 0, 0], "Co from the precursor alone, with no sink for its carbon": [0, 0, 0, 0, 0, 0, 0], "Co from the precursor alone, if its residues can form solids, and its carbon graphite, with no barrier": [0, 0, 0, 0, 0, 0.006, 0], "still_changing_in_the_last_cycle": "75 °C", "C left in broken ligands by its first dose": [12, 11, 10, 9.9, 9.8, 9.6, 9.2], "at_400_°C_where_the_cycles_give_no_growth": {"left_on_each_nm2": {"Si*": 15, "O*": 4.0, "C2*": 1.8, "CH2CCC*": 1.3}, "most_limiting_step": "Co(acac)3* → Co(CH3C(O)CC(CH3)O)(acac)2* + H*, in the dose and purge of Co(acac)3. Its barrier on the bare face is 0.66 eV. Made ten times faster both ways, it raises the growth a few cycles later from 1.4e-08 to 1.4e-07, the most of 39 tried that pile up no residue. Over the last 20 of 200 more cycles the mean growth is 1.3e-07 with that haste, and 1.3e-08 without."}}, "optB88-vdW": {"outcomes": {"50 to 100 °C": "no growth of CoSi2, with solid C favoured", "125 to 650 °C": "no growth of CoSi2, with solid SiC favoured"}, "°C": [100, 150, 200, 250, 300, 350, 400], "Co in a cycle": [0, 0, 0, 0, 0, 0, 0], "Si in a cycle": [0, 0, 0, 0, 0, 0, 0], "Co from the precursor alone, with no sink for its carbon": [0, 0, 0, 0, 0, 0, 0], "Co from the precursor alone, if its residues can form solids, and its carbon graphite, with no barrier": [0, 0, 0, 0, 0.0082, 0, 0], "C left in broken ligands by its first dose": [13, 12, 9.7, 9.4, 9.0, 8.8, 8.6], "at_400_°C_where_the_cycles_give_no_growth": {"left_on_each_nm2": {"Si*": 15, "O*": 4.4, "CH2CCC*": 1.5, "C2*": 1.2}, "most_limiting_step": "None was confirmed. Making Co(acac)3* → Co(acac)2* + acac* ten times faster both ways raises the growth a few cycles later from 3.2e-08 to 3.1e-07, the most of 41 tried that pile up no residue, but that gain fades. Over the last 20 of 200 more cycles the mean growth is 3.1e-10 with that haste, and 3.1e-10 without. No other step was followed so long."}}, "RPBE": {"outcomes": {"50 to 650 °C": "no growth of CoSi2"}, "°C": [100, 150, 200, 250, 300, 350, 400], "Co in a cycle": [0, 0, 0, 0, 0, 0, 0], "Si in a cycle": [0.0081, 0, 0, 0, 0, 0, 0], "Co from the precursor alone, with no sink for its carbon": [0, 0, 0, 0, 0, 0, "etches all within reach"], "Co from the precursor alone, if its residues can form solids, and its carbon graphite, with no barrier": [0, 0, 0, 0, 0, 0, 0], "still_changing_in_the_last_cycle": "100 to 125 °C", "C left in broken ligands by its first dose": [0, 0, 0, 0, 0, 0, 0], "at_400_°C_where_the_cycles_give_no_growth": {"left_on_each_nm2": {"Si*": 15}}}, "rev-vdW-DF2, if every adsorbate crowds every other": {"50 to 75 °C": "no growth of CoSi2, with solid C favoured", "100 to 325 °C": "no growth of CoSi2, with solid SiO2 favoured", "350 to 650 °C": "no growth of CoSi2"}}, "one_simulated_cycle": {"about": "Cycle 100 of rev-vdW-DF2's simulation at 400 °C, on each nm². Only the largest amounts are given.", "doses": [{"dose": "Co(acac)3", "gases_given_off_less_taken_up": {}, "left_after_its_purge": {"Si*": 15, "O*": 3.8, "C2*": 1.7, "CH2CCC*": 1.4}, "change_in_solids": {}}, {"dose": "SiH4", "gases_given_off_less_taken_up": {}, "left_after_its_purge": {"Si*": 15, "O*": 3.8, "C2*": 1.7, "CH2CCC*": 1.4}, "change_in_solids": {}}]}, "simulated_window_up_to_400_°C": {"rev-vdW-DF2": "none", "r²SCAN+rVV10": "none", "optB88-vdW": "none", "RPBE": "none", "agreement": "No functional has one.", "rev-vdW-DF2, if every adsorbate crowds every other": "none"}}